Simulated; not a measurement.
{"formula": "RbCa2NpO6", "space_group": "R3", "property": "relaxed structure and formation energy", "method": {"name": "r²SCAN", "program": "dft", "known_error": "On compounds of Pa to Cm in our tests, with or without rVV10, it missed over 50 measured formation enthalpies by 0.07 to 0.08 eV per atom and 147 volumes by 2.2% on average."}, "notes": ["A learned potential took the relaxation's first steps, and DFT finished it. No distortion of lower symmetry was looked for, except any that an order of spins or orbitals brings, so the crystal may be unstable against one.", "The values with spin–orbit coupling rest on a further run, with no atom moved. All the others leave it out. With Pa to Cm we haven't tested the coupling's effect on the formation energy against measurement, and it can differ much between functionals and between programs.", "The hull is built from a list of measured and predicted phases of these elements, in the same method. Most of those were relaxed by a learned potential and then loosely by DFT, which in a few left the potential's cell as it was.", "In our tests the cohesive energies of Th to Cm missed by up to 1 eV per atom.", "A label such as Ca1 counts that element's sites, in the structure's order.", "The formation energy is relative to bcc Rb, fcc Ca, α-Np and O₂ molecules.", "Our list of phases has no other structure of this formula, so none was compared.", "Neptunium has no stable isotope, so this crystal is radioactive.", "Where empty 5f levels set the gap, that in r²SCAN can be far narrower than a hybrid functional's, and we haven't tested it against measurement.", "With spin–orbit coupling a gap in r²SCAN is usually too narrow, so it needn't be nearer the real one than the gap without."], "structure": {"cell": {"a": 5.948, "c": 16.008}, "sites": [["Rb", "3a", 0, 0, 0], ["Ca", "3a", 0, 0, 0.2146], ["Ca", "3a", 0, 0, 0.7372], ["Np", "3a", 0, 0, 0.5344], ["O", "9b", 0.0051, 0.3001, 0.4705], ["O", "9b", 0.1139, 0.7332, 0.281]], "relaxed_in": "r²SCAN", "before_relaxation": {"source": "a calculated one from the Alexandria database", "space_group": "R3", "cell": {"a": 5.999, "c": 16.212}, "sites": [["Rb", "3a", 0, 0, 0], ["Ca", "3a", 0, 0, 0.2147], ["Ca", "3a", 0, 0, 0.7369], ["Np", "3a", 0, 0, 0.5338], ["O", "9b", 0.0048, 0.2992, 0.4699], ["O", "9b", 0.1123, 0.731, 0.2799]]}}, "values": {"formation_energy_eV_per_atom": -2.854, "energy_above_hull_meV_per_atom": 92, "cohesive_energy_eV_per_atom": 5.49, "band_gap_eV": 1.61, "gap_is_direct": true, "least_direct_gap_eV": 1.61, "density_g_per_cm3": 5.06, "volume_Å3_per_atom": 16.35, "magnetic_order": "none", "formation_energy_with_spin_orbit_eV_per_atom": -2.895, "band_gap_with_spin_orbit_eV": 1.31, "least_direct_gap_with_spin_orbit_eV": 1.31, "dimensions_of_bonding": 3, "is_polar": true, "nearest_neighbours_Å": {"Np–O": 2.0, "Ca–O": 2.28, "Rb–O": 2.67}, "neighbours": {"Rb": "6 O (3 at 2.67 and 3 at 3.05 Å) [RbO₆ octahedron, uneven bonds, angles 74 to 111°; 3 more O at 3.54 Å]", "Ca1": "6 O (3 at 2.28 and 3 at 2.45 Å)", "Ca2": "6 O (3 at 2.33 and 3 at 2.50 Å)", "Np": "6 O (3 at 2.00 and 3 at 2.04 Å) [NpO₆ octahedron, angles 83 to 97°]", "O1": "1 Np at 2.04 Å, 2 Ca at 2.33 and 2.45 Å and 1 Rb at 3.05 Å", "O2": "1 Np at 2.00 Å, 2 Ca at 2.28 and 2.50 Å and 1 Rb at 2.67 Å"}, "shortest_distances_of_other_pairs_Å": {"Ca–Np": 3.25, "Rb–Ca": 3.43}, "lowest_mixture_of_other_formulas": [{"formula": "Ca3NpO6", "space_group": "R-3", "share_of_atoms": 0.667, "formation_energy_eV_per_atom": -3.33, "structure_is_by_analogy": true}, {"formula": "Rb2NpO4", "space_group": "I4/mmm", "share_of_atoms": 0.233, "formation_energy_eV_per_atom": -2.708, "structure_is_from": "the Materials Project"}, {"formula": "RbO2", "space_group": "Immm", "share_of_atoms": 0.1, "formation_energy_eV_per_atom": -0.936, "structure_is_by_analogy": true}], "energy_above_that_mixture_meV_per_atom": 92}, "notes_on_the_results": {"notes": ["Through its 6 O, Ca1 shares edges with 3 Np, and corners with 6 Ca (Ca–O–Ca 119 to 147°). Through its 6 O, Ca2 shares a face with 1 Np, and corners with 6 Ca (Ca–O–Ca 119 to 147°) and 3 Np. Through its 6 O, Np shares a face with 1 Ca, edges with 3 Ca, and corners with 3 Ca. That count leaves out Rb.", "No moments survive from a start with parallel spins.", "The band gap is direct, at the zone-boundary point k = (0, 0, 1.5). The conduction bands are as low at Γ, to within 0.01 eV. Here k is in the reciprocal axes of the conventional cell."]}, "run_times": {"relaxation_and_ground_state": ["The learned potential PET-OMat, first guess at the structure, which DFT may not use (10 atoms): 12 s on 4 vCPUs (AMD EPYC).", "r²SCAN single point, 3 runs (10 atoms): from 14 s (50 k-points) to 43 s (320 k-points) on 4 vCPUs (Intel Xeon), summing to 80 s.", "r²SCAN single point (10 atoms, 4×4×4 k-mesh, spin-polarised): 28 s on 16 vCPUs (Intel Xeon).", "r²SCAN relaxation (10 atoms, 4×4×4 k-mesh, 7 steps): 79 s on 4 vCPUs (Intel Xeon).", "r²SCAN single point with band energies, 3 runs (10 atoms, 4×4×4 k-mesh): from 19 s (bands at 13 k-points) to 44 s (bands at 81 k-points) on 4 vCPUs (Intel Xeon), summing to 84 s.", "r²SCAN+SOC single point with band energies, 2 runs (10 atoms, 50 k-points): 7 s (bands at 9 k-points) and 2.6 min (with a search for the band edges over many further k-points) on 16 vCPUs.", "Together these used 67 vCPU-minutes."]}}